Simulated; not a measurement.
{"step": "BH3* + Cl* → BH2* + HCl*", "covered_by": "Cl*, 8 in the cell, or 7.8 a nm²", "face": "Ir(111)", "about": "Part of a network of reactions for the thermal atomic layer deposition of Ir on itself. The slab was cut from the crystal at rev-vdW-DF2's lattice (a = 3.859 Å), and is 11.1 Å thick, with its lowest 67% of atoms held. In rev-vdW-DF2's tests of this slab with Cl, CO and an adatom, a finer k-mesh than the energies' moved an energy of adsorption by up to 0.02 eV (1.0%), a wider cell (where the site was the same) by 0.05 eV (2.3%), and more held layers by 0.06 eV (2.9%), where the percentages are of those energies' mean size.", "method": "Plane-wave PAW DFT in our DFT code. rev-vdW-DF2 made the structures and vibrations, from starts that learned potentials proposed, and r²SCAN+rVV10, optB88-vdW and RPBE are single points on those structures. optB88-vdW is close kin to rev-vdW-DF2, so their agreement shows little. RPBE has no dispersion, so it binds large fragments too weakly, to the slab and to each other. A star marks what is adsorbed. Energies are electronic, with no zero-point energy unless they say so. PET-MAD ran with D3 dispersion. The slab is Ir96, with its lowest 64 atoms held, in a cell of 1.03 nm² by 27.5 Å, with a dipole correction. Its k-mesh is 2×2 shifted for structures and 3×3 shifted for energies, which are extrapolated from a Gaussian smearing of 0.2 eV. Each energy had a search for lower electronic states. rev-vdW-DF2's also tested for a magnet, and the other methods have spin only where it found one. In a bond or a structure the slab's atoms are marked (s) and the layer's (l), and z is from the slab's highest atom under the layer alone. Atoms count as bonded within 1.22 times the sum of their covalent radii plus 0.1 Å, and hollows of different stacking aren't told apart. Wavenumbers are with the slab held still, so by the reduced mass the stretch of a bond to one of its atoms is too low, by up to about half where that atom is much the lighter. The layer is held still too, so the stretch of a heavy atom's bond to one of its light atoms can be several times too low. The layer's copies are spectators, and whatever the equation names is added to them. Every structure has that same count, which stay whole on the slab but are arranged anew, and its energy is taken against the layer alone, as its own search arranged it, which needn't be the lowest way. What is added can squeeze the spectators into the rest of a small cell, which can cost more than on a wide face at this coverage. Only a metal atom that is added, bare or in a complex, may bond to spectators, and not if one of its ligands is their like. Any other bond to one counts as another species, and so as another step. Whether such a layer would form, or last at a process's temperature, isn't tested here. Each reactant and product is at its lowest found, in a cell of its own with the whole layer.", "the_layer_alone_in_rev-vdW-DF2": {"copies_by_their_bonds": {"Cl to 1 Ir": 4, "Cl to 3 Ir": 4}}, "search": "The learned potential PET-MAD began 18 scans and 40 guesses with the bonds half made, tried tops in 96 further arrangements of the spectators, and refined the lowest. DFT tried 3 of its lowest paths, and a lower one may exist. Moves between sites, of the spectators too, are taken to be faster than the step.", "known_errors": ["Against 15 barriers of small molecules on Ru, Rh, Ir and NiAl, derived from measurements (three are those of functionals that match molecular beams, one of them RPBE), the mean absolute error was 0.41 eV (46% of the mean size) in rev-vdW-DF2, 0.50 (55%) in r²SCAN+rVV10, 0.35 (39%) in optB88-vdW and 0.16 (18%) in RPBE. On average rev-vdW-DF2 put the 7 from the gas 0.56 eV (77%) too low, the 5 splittings on the surface 0.29 eV (31%) too low and the 3 recombinations 0.28 eV (22%) too high. In rev-vdW-DF2, 29 differences between them of over 0.2 eV (0.87 on average) were 58% off, and 86% had the right sign. So rev-vdW-DF2 missed our pass mark (0.2 eV and 25%, with differences under 50% off and 85% right in sign). RPBE met it. Trends between faces are barely tested. No measured case had a halogen, a precursor or a large ligand, or was on Mo or a silicide.", "That check is of clean faces. Among spectators only two values were checked, water's binding among O on Ru and CO's barrier to burning among O on Rh (with 0.44 of a layer, against the measured 0.5), and the mean absolute error was 0.18 eV (20% of the mean size) in rev-vdW-DF2, 0.33 (37%) in r²SCAN+rVV10, 0.18 (21%) in optB88-vdW and 0.27 (30%) in RPBE. These are too few for a pass.", "A lower arrangement may exist. A fragment that is no step's reactant has seldom had such a start.", "Of 161 random states and tops on covered faces, a search twice as long from another seed found one lower by over 0.1 eV for 29 (18%), by 1.12 eV at most, and only a higher one for 25. It found one for 1 of the 2 that had none.", "In 14 random cases with no spin in the narrower cells, VASP's r²SCAN+rVV10 gave the saddles' heights over their two ends within 0.008 eV of this program's on average (1.0% of their mean size), and 0.04 eV at worst."], "outcome": "The top is a saddle that was converged on DFT's forces, with a negative curvature along its mode. DFT relaxations from its two sides gave the structures before and after it. Those could stop at 0.05 eV/Å, so either may be a shelf and no true minimum.", "top_above_the_reactants_eV": {"covered": {"r²SCAN+rVV10": 1.02, "optB88-vdW": 0.94, "RPBE": 0.93}}, "top_above_the_products_eV": {"covered": {"r²SCAN+rVV10": 0.85, "optB88-vdW": 0.8, "RPBE": 1.32}}, "reaction_energy_eV": {"covered": {"rev-vdW-DF2": 0.12, "r²SCAN+rVV10": 0.17, "optB88-vdW": 0.14, "RPBE": -0.39, "range": "0.56 eV, 273% of their mean size (0.05 eV without RPBE)", "signs": "differ, but only by RPBE's"}, "clean": {"rev-vdW-DF2": 1.18, "r²SCAN+rVV10": 1.33, "optB88-vdW": 1.11, "RPBE": 0.98}}, "rates": {"about": "By transition-state theory, at kT/h over the highest in free energy of the top and the two sides, with no tunnelling, diffusion or count of equivalent paths. Where two fragments meet, a constant is per site, and is to be multiplied by both coverages. The adsorbate's atoms vibrate harmonically on a rigid slab, with imaginary modes and those under 50 cm⁻¹ raised to that, which understates the entropy of what is loosely bound. They leave out the layer's own vibrations and the entropy of its arrangements.", "°C": [200, 300, 400], "forward": {"rev-vdW-DF2_zero_point_change_to_the_top_eV": -0.08, "rev-vdW-DF2_prefactor_over_the_top_at_300_°C_per_s": "6.5e+12", "log10_rate_constant_per_s": {"rev-vdW-DF2": [4.2, 5.8, 6.9], "r²SCAN+rVV10": [2.8, 4.6, 5.8], "optB88-vdW": [3.6, 5.2, 6.4], "RPBE": [3.7, 5.4, 6.5], "range": [1.4, 1.2, 1.1], "range_without_RPBE": [1.4, 1.2, 1.1]}}, "backward": {"rev-vdW-DF2_zero_point_change_to_the_top_eV": -0.08, "rev-vdW-DF2_prefactor_over_the_top_at_300_°C_per_s": "3.3e+11", "log10_rate_constant_per_s": {"rev-vdW-DF2": [4.2, 5.5, 6.4], "r²SCAN+rVV10": [3.3, 4.8, 5.8], "optB88-vdW": [3.8, 5.2, 6.1], "RPBE": [-1.7, 0.6, 2.2], "range": [5.9, 4.9, 4.2], "range_without_RPBE": [0.9, 0.7, 0.6]}}}, "in_rev-vdW-DF2": {"apart": {"BH3*": "B to 3 Ir; H to 1 Ir (×2)", "Cl*": "Cl to 2 Ir", "BH2*": "B to 3 Ir; H to 1 Ir", "HCl*": "it lies clear of the slab"}, "along_the_path": {"before": {"eV_against_the_top_on_the_structures_mesh": -0.5, "parting_B1–H4_Å": 1.51, "forming_H4–Cl5_Å": 2.52, "bonded": "B to 3 Ir; H to 1 Ir (×2); Cl to 1 Ir"}, "top": {"eV_against_the_top_on_the_structures_mesh": 0.0, "parting_B1–H4_Å": 1.95, "forming_H4–Cl5_Å": 1.44, "bonded": "B to 3 Ir; H to 1 Ir; Cl to 1 Ir"}, "after": {"eV_against_the_top_on_the_structures_mesh": -0.1, "parting_B1–H4_Å": 2.04, "forming_H4–Cl5_Å": 1.33, "bonded": "B to 3 Ir; H to 1 Ir; Cl to 1 Ir"}}, "at_the_top": {"bonds_to_the_slab_Å": {"B1–Ir(s)": [2.12, 2.14, 2.16], "H2–Ir(s)": [1.64], "Cl5–Ir(s)": [2.5]}, "own_bonds_Å": {"B1–H3": 1.2, "H4–Cl5": 1.44}, "bader_charge_e": 0.31, "bader_charges_e": {"B1": 0.89, "H2": -0.09, "H3": -0.52, "H4": 0.26, "Cl5": -0.24}, "work_function_eV": {"the_layer_alone": 6.01, "with_it": 5.92}, "wavenumbers_cm-1": "407i 119 166 278 340 394 498 527 600 611 732 852 1273 1991 2589", "to_the_nearest_spectators_Å": ["Cl5–Cl(l) 3.01", "B1–Cl(l) 3.07", "B1–Cl(l) 3.08"], "structure_Å": "B1 0.00 0.00 1.44; H2 1.33 0.78 1.59; H3 -0.06 -0.18 2.62; H4 -0.94 1.65 1.90; Cl5 -0.27 2.79 2.45; Ir(s) -0.02 -1.57 0.00; Ir(s) -1.38 0.80 0.01; Ir(s) 1.35 0.80 -0.05; Ir(s) -0.03 3.15 -0.01; Cl(l) -1.68 5.44 2.28; Cl(l) -2.66 -1.26 2.30; Cl(l) 2.63 -1.33 2.32"}}, "notes": ["HCl* is bound differently on the clean face (Cl to 1 Ir), so the two faces' values are of unlike states.", "The clean face's top is no saddle.", "Past the top further bonds part, to give BH* + HCl* + H*, so the path doesn't end at the equation's products.", "Where a top lies below the reactants or the products, the barrier is only the rise to the higher of those."], "doubts": ["Some of these results are doubtful; see the notes after them."], "notes_on_the_results": {"doubts": ["In rev-vdW-DF2 1 of 3 starts of BH2* didn't stay as they were. The lowest of those became BH* + H*, 0.13 eV below the given state, which may be short-lived."]}, "run_times": ["a search for a fragment's layers with the learned potential PET-MAD (112 atoms): 2,053 s on 16 vCPUs (AMD EPYC).", "anneals by molecular dynamics, and relaxations with a learned potential, and not DFT (104 atoms): 101 s on one shared H100.", "relaxations with a learned potential, and not DFT (104 atoms): 1 s on one shared H100.", "rev-vdW-DF2 relaxation of a slab in our DFT code, 5 runs (104 atoms): 65 to 254 s each on 16 vCPUs (AMD EPYC).", "rev-vdW-DF2 single point on a slab in our DFT code, with a search for lower electronic states, 3 runs (104 to 109 atoms): 75 to 713 s each on 16 vCPUs (AMD EPYC).", "a search for a fragment's poses with the learned potential PET-MAD (100 atoms): 188 s on 16 vCPUs (AMD EPYC).", "a search for a step's saddles with the learned potential PET-MAD, 2 runs (101 to 109 atoms): 1,622 to 3,279 s each on 16 vCPUs (AMD EPYC).", "a search for a fragment's poses among spectators with the learned potential PET-MAD (108 atoms): 465 s on 16 vCPUs (Intel Xeon).", "rev-vdW-DF2 search for a saddle and its ends in our DFT code, with the learned potential PET-MAD choosing the steps (109 atoms): 4,304 s on 16 vCPUs (AMD EPYC).", "r²SCAN+rVV10 single point on a slab in our DFT code, with a search for lower electronic states, 2 runs (104 to 109 atoms): 242 to 583 s each on 16 vCPUs (AMD EPYC, Intel Xeon).", "optB88-vdW single point on a slab in our DFT code, with a search for lower electronic states, 2 runs (104 to 109 atoms): 56 to 118 s each on 16 vCPUs (AMD EPYC).", "RPBE single point on a slab in our DFT code, with a search for lower electronic states, 2 runs (104 to 109 atoms): 60 to 165 s each on 16 vCPUs (AMD EPYC, Intel Xeon).", "rev-vdW-DF2 force constants of an adsorbate by finite differences in our DFT code (109 atoms): 649 s on 16 vCPUs (AMD EPYC)."]}